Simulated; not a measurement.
{"formula": "LiVO2(TeO3)", "space_group": "P2_12_12_1", "property": "band gap", "method": {"name": "HSE06, without phonons or spin–orbit coupling, but for the values that name the coupling", "program": "dft", "known_error": "In our tests on 35 oxides of early transition metals to which it gave over 4 eV, HSE06's gap was always wider than the measured one, mostly an edge of absorption, by 1.0 eV on average."}, "notes": ["HSE06's band edges were sought on its k-mesh, at points where the ground state's bands lie at or near their edges, and where its own levels pointed to a narrower gap. So a place that symmetry doesn't fix is usually taken from those bands, and is only rough.", "The change that spin–orbit coupling makes to the gap is from HSE06 made self-consistent with it.", "Coordinates of k are in the reciprocal axes of the conventional cell."], "caution": "The crystal's structure or ground state is in some doubt; see the notes after the results.", "values": {"band_gap_eV": 4.02, "gap_type": "indirect", "valence_top_at": "Γ", "conduction_bottom_at": "near k = (0.4, 0, 0)", "least_direct_gap_eV": 4.07, "least_direct_gap_at": "Γ", "band_gap_with_spin_orbit_eV": 4.0, "least_direct_gap_with_spin_orbit_eV": 4.04}, "structure": {"cell": {"a": 5.131, "b": 8.329, "c": 9.579}, "sites": [["Li", "4a", 0.0372, 0.1197, 0.0263], ["V", "4a", 0.0421, 0.4769, 0.1481], ["Te", "4a", 0.0374, 0.1844, 0.6468], ["O", "4a", 0.1591, 0.5079, 0.3094], ["O", "4a", 0.1644, 0.0233, 0.5315], ["O", "4a", 0.1834, 0.6762, 0.0812], ["O", "4a", 0.2157, 0.1004, 0.8079], ["O", "4a", 0.2128, 0.3246, 0.0895]], "relaxed_in": "r²SCAN", "starting_structure": "a calculated one from the Materials Project"}, "ground_state": {"method": "r²SCAN", "program": "dft", "energy_above_hull_meV_per_atom": 0, "band_gap_eV": 2.98, "band_gap_with_spin_orbit_eV": 2.97, "magnetic_order": "none"}, "notes_on_the_results": {"notes": ["The remaining notes are on the crystal's structure and ground state.", "Learned potentials relaxed some other structures of this formula and put them higher, and DFT didn't calculate them, so one may still be lower."]}, "run_times": {"this_property": ["HSE06 single point (32 atoms, 45 k-points): 3.5 min on 16 vCPUs (AMD EPYC).", "HSE06 single point with band energies (32 atoms, 8 k-points, bands at 1 k-point): 51 s on 16 vCPUs (AMD EPYC).", "HSE06+SOC single point with band energies (32 atoms, 8 k-points, bands at 1 k-point): 3.7 min on 32 vCPUs (AMD EPYC).", "Together these used 3.1 vCPU-hours."]}}